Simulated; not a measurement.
{"formula": "LaZn2Al5", "space_group": "Immm", "property": "orbital make-up of the electronic states", "method": {"name": "r²SCAN, with Löwdin's projections of the states", "program": "our DFT code", "known_error": "In our tests on 61 crystals, our DFT code and VASP agreed within 0.05 eV on a centre and 1 point on a share nine times in ten, but another choice of orbitals often changes a share by 10 to 60% of itself, and typically moves a centre by 0.1 eV, or by 0.3 for an early metal's d and 0.7 for a metal's p."}, "notes": ["Our DFT code projects the states on free atoms' orbitals, made orthogonal by Löwdin's method, and our own script averages over energy, so counts and shares are approximate.", "A shell's centre is the mean energy of the middle 80% of its filled states, over all its element's atoms, and its marks are the means around their 10% and 90% points. Its count includes its share of the bonds, so a formally empty shell has one too.", "In our tests against measurement (in arXiv:1505.05245 and arXiv:2007.11150), r²SCAN put the d states of Zn and Cd 1.6 to 3.2 eV too high.", "Energies are from the Fermi level, and states are counted down to −12 eV, or −17 for La 5d, Zn 3d and Al 3p. A shell may have gaps between its marks, so its centre is a mean and needn't be a level. Weight in a distant band can pull a mark far out, and the centre too.", "Densities of states are of both spins, and are converged to about 5%, except beside narrow peaks and in dips. Those at the Fermi level are averaged over about 0.1 eV, so beside a steep edge they take in its tail.", "The rest of the states lies in shells that aren't named, such as most elements' outer s, or in no orbital, as between the atoms. Most metals' empty p shells aren't projected on, so their neighbours' counts and shares take in part of that weight.", "The d shell of La is wide enough to take in part of the neighbours' states, so its weight in the filled states and at the Fermi level can be too high.", "The f shell of La is empty in the free atom, so its count is mixed in from other states, and its weight in the filled states and at the Fermi level depends much on the projection."], "structure": {"cell": {"a": 4.089, "b": 7.334, "c": 9.949}, "sites": [["La", "2a", 0, 0, 0], ["Zn", "4j", 0.5, 0, 0.2477], ["Al", "2d", 0.5, 0, 0.5], ["Al", "8l", 0, 0.186, 0.3579]], "relaxed_in": "r²SCAN", "starting_structure": "a calculated one from the Alexandria database"}, "values": {"filled_shells": {"La 5d": {"electrons_per_atom": 2.4, "centre_eV": -2.65, "lower_mark_eV": -6.5, "upper_mark_eV": -0.4}, "La 4f": {"electrons_per_atom": 0.2, "centre_eV": -1.36, "lower_mark_eV": -4.4, "upper_mark_eV": -0.1}, "Zn 3d": {"electrons_per_atom": 9.9, "centre_eV": -8.4, "lower_mark_eV": -8.6, "upper_mark_eV": -8.2}, "Al 3p": {"electrons_per_atom": 2.3, "centre_eV": -4.09, "lower_mark_eV": -8.5, "upper_mark_eV": -1.2}}, "states_at_the_fermi_level_per_eV_per_atom": 0.48, "mean_states_per_eV_per_atom_in_ranges_from_the_fermi_level": {"−1.5 to 0 eV": 0.29, "−0.3 to 0 eV": 0.42, "0 to 0.3 eV": 0.58, "0 to 1.5 eV": 0.58}, "shares_at_the_fermi_level_percent": {"Al 3p": 32, "La 5d": 23, "La 4f": 5, "Zn 3d": 1, "the rest": 39}, "states_at_the_fermi_level_per_eV_per_atom_of_its_element": {"La 5d": 0.87, "La 4f": 0.21, "Zn 3d": 0.023, "Al 3p": 0.25}}, "ground_state": {"method": "r²SCAN", "program": "our DFT code", "energy_above_hull_meV_per_atom": 86, "magnetic_order": "none"}, "notes_on_the_results": {"notes": ["Within 1.5 eV of the Fermi level the density of states, per eV and atom and averaged over about 0.1 eV, is highest (0.76) at the upper end of that range. Within 1.5 eV of the Fermi level it is lowest (0.17) at −0.55 eV."]}, "run_times": {"this_property": ["Our DFT code, r²SCAN single point with density of states (8 atoms, 10×10×10 k-mesh, 18×18×18 k-mesh for the density of states): 30 s on 16 vCPUs (AMD EPYC)."]}}